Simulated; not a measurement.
{"material": "amorphous SiO₂/largely crystalline HfO₂ with an oxide layer of 75% B and 25% Ba", "family": "dipole layers between amorphous silica and largely crystalline hafnia", "design": {"dopant": "B", "codopant": "Ba", "share": 25}, "added_cations_1e14_per_cm2": {"B": 5.44, "Ba": 1.81}, "method": "Learned potentials made this structure. NEP89 quenched the two films, and PET-MAD relaxed them, and then, with every mass set to 25 u, melted the middle of the stack at 5000 K, held it at 3200 K for 4.5 ps, cooled it to 1400 K in 9 ps and then to 100 K, and relaxed it. r²SCAN at 500 eV (PAW, Γ point, dipole correction) then relaxed it for up to 12 steps, towards 0.12 eV/Å. Atoms tagged 0 stayed where the potentials put them, and those tagged 2 moved as one body. The undoped stacks' and crystalline oxides' values were calculated beforehand in the DFT code, with the same PAW files. A threshold shift is the vacuum step of a blank, which is the same stack with a layer of HfO₂, less this stack's.", "check_against_measurements": "This method missed its check: for six elements, differences between mean shifts were 0.32 V off, where 0.25 was allowed and predicting no change gives 0.44. That supports a large change's direction, and not its size. The other quantities are unchecked. No measured shift was compared for B. No measured shift was compared for Ba.", "limits": "There is no silicon channel, gate metal or fixed charge, and the layer was put at the interface by hand. The potentials have no explicit long-range electrostatics. PET-MAD's energies favour large dipoles more than r²SCAN's do, so it probably exaggerates differences between layers. The slab's free faces can set its gap. The melt's height is fixed by an assumed volume for each oxide, which the added thickness mostly repeats.", "note": "This is one small glass. Its step scatters from glass to glass by 0.6 to 1.2 V, depending on the layer, so only the mean of many is a prediction. A state's shares are as the DFT code divides it among the atoms, and another division would give other shares.", "zero_of_the_shifts": "The blank only adds HfO₂ to HfO₂, which should shift nothing, yet its vacuum step lies 0.26 ± 0.05 V from that of the stack with no layer, for an unknown cause. So the zero of these shifts is unsure by about that much, and those from the blank were mostly more negative than the measured ones.", "threshold_shift_of_all_cells_V": {"mean": -0.662, "standard_error": 0.083, "cells": 128, "mean_from_the_stack_with_no_layer": -0.397}, "r2SCAN": {"vacuum_step_hafnia_less_silica_eV": -2.223, "slab_gap_eV": 3.23, "highest_filled_state_shares": {"O": 0.95, "Si": 0.05, "Hf": 0.0, "Ba": 0.0, "B": 0.0}, "lowest_empty_state_shares": {"O": 0.38, "Si": 0.0, "Hf": 0.62, "Ba": 0.0, "B": 0.01}, "threshold_shift_V": 0.872, "largest_force_left_eV_per_angstrom": 0.129, "dopants": {"B": {"effective_coordination_number": 2.93, "oxygen_bond_angstrom": 1.374, "share_of_its_oxygens_on_Si": 0.22, "share_of_its_oxygens_on_Hf": 0.72}, "Ba": {"effective_coordination_number": 4.8, "oxygen_bond_angstrom": 2.692, "share_of_its_oxygens_on_Si": 0.27, "share_of_its_oxygens_on_Hf": 0.64}}, "Si_O_Si_bridges": 46, "oxygens_on_one_Si": 5, "O_O_bonds": 0}, "structure_from_the_learned_potentials": {"cell_angstrom": [10.5, 10.5, 29.0], "elements": "O O O O Si O O Si O Si O Si O O O O O Si Si O O Si Si Si O Si O O O Si O O O Si Si O O O Si O Si O O Si O Si O O Si O O O O O Si O O O O O O Si O Si Si O O O Si O O Si O O Hf O O O O O Hf O Hf Hf O O O Hf Hf O Hf Hf O O Hf Hf O O O O O O O O O Hf O O Hf Hf O O O O O O O Hf O O O Hf Hf Hf O Hf Hf O O O Hf O O O Hf O O O Hf O Hf O Hf O O Ba O O O O B Ba B B B O O B O B O O O", "tags": "1110101011001110101010100111111101010000011100000000000110011100111100011122121222121121222221111111221212212122121121211121112222122112211121221111111111111111111", "positions_angstrom": [[0.019, 4.463, 10.733], [7.609, 8.255, 9.823], [9.623, 2.495, 12.146], [5.884, 2.443, 5.664], [0.41, 2.989, 11.29], [0.564, 1.267, 5.579], [7.225, 1.501, 12.232], [8.22, 1.629, 8.464], [6.285, 8.365, 15.601], [4.149, 5.104, 10.722], [4.979, 0.571, 7.429], [3.121, 4.092, 7.846], [6.339, 9.483, 11.968], [0.409, 8.964, 10.133], [7.255, 6.89, 12.065], [8.508, 2.124, 5.424], [8.833, 9.033, 11.986], [9.2, 8.319, 6.041], [1.43, 8.076, 9.166], [8.0, 7.351, 5.435], [5.691, 1.112, 9.862], [5.835, 0.018, 8.682], [7.421, 8.364, 11.429], [1.862, 1.843, 8.941], [3.276, 1.653, 5.795], [4.322, 7.777, 9.236], [8.328, 2.201, 9.97], [3.322, 4.894, 9.227], [8.928, 6.102, 9.526], [10.322, 5.989, 10.347], [7.564, 4.157, 11.832], [0.994, 6.533, 9.398], [7.012, 6.582, 7.712], [6.652, 5.391, 12.473], [3.934, 6.487, 6.334], [2.9, 8.39, 9.736], [9.583, 1.3, 7.661], [5.411, 6.386, 5.639], [4.66, 1.943, 6.614], [0.157, 7.94, 5.392], [6.974, 6.236, 6.111], [0.568, 10.296, 15.074], [3.131, 1.584, 9.875], [8.116, 2.648, 11.523], [1.915, 0.639, 7.849], [9.534, 1.0, 6.057], [1.792, 3.168, 7.978], [2.84, 7.321, 5.474], [8.152, 7.243, 8.672], [7.395, 0.229, 8.276], [2.162, 9.77, 5.588], [4.149, 7.168, 7.775], [7.429, 4.682, 5.792], [3.195, 5.057, 6.559], [1.643, 8.293, 5.971], [4.578, 1.178, 12.055], [4.808, 6.62, 10.226], [9.048, 9.944, 5.79], [7.467, 2.858, 7.706], [7.376, 5.516, 19.325], [4.759, 3.501, 10.64], [5.973, 0.501, 12.514], [4.41, 3.12, 7.703], [1.981, 0.748, 6.204], [4.504, 1.945, 10.596], [0.675, 1.98, 10.051], [5.318, 9.065, 9.1], [1.695, 3.249, 12.266], [7.337, 3.072, 6.098], [9.196, 7.953, 7.644], [1.437, 8.235, 7.568], [10.393, 8.617, 11.643], [3.619, 0.494, 19.333], [7.942, 0.441, 19.374], [2.393, 0.428, 23.18], [0.64, 6.827, 23.604], [5.947, 0.425, 14.141], [2.396, 9.675, 21.596], [0.105, 0.428, 19.171], [5.894, 9.682, 21.593], [9.392, 0.429, 23.178], [5.893, 7.155, 21.793], [9.253, 9.369, 19.457], [5.893, 0.432, 23.177], [2.799, 4.238, 18.188], [7.568, 2.932, 20.018], [5.893, 1.905, 21.787], [9.35, 2.161, 19.259], [7.644, 8.269, 22.076], [7.644, 4.387, 23.55], [5.893, 5.682, 23.181], [0.645, 3.014, 22.078], [4.144, 4.386, 23.553], [0.678, 2.867, 19.907], [0.66, 7.267, 17.93], [2.622, 9.259, 19.49], [5.873, 9.715, 17.63], [9.774, 8.987, 17.538], [10.349, 6.96, 11.703], [1.942, 1.658, 17.367], [0.643, 4.384, 23.55], [9.394, 7.15, 21.784], [9.538, 6.38, 18.724], [7.646, 6.829, 23.603], [0.472, 7.981, 14.566], [7.644, 3.019, 22.076], [2.393, 7.148, 21.79], [5.926, 2.057, 18.164], [4.142, 8.267, 22.08], [6.928, 6.298, 15.774], [7.644, 9.637, 23.551], [0.642, 9.634, 23.547], [2.422, 6.569, 18.731], [2.393, 1.898, 21.789], [8.706, 6.892, 15.486], [4.325, 8.297, 19.916], [4.141, 6.827, 23.608], [5.97, 7.04, 19.553], [9.394, 1.901, 21.789], [7.525, 8.288, 19.933], [0.931, 6.013, 16.462], [2.498, 2.455, 19.132], [4.143, 3.018, 22.078], [8.333, 3.284, 16.354], [1.873, 9.144, 17.635], [10.473, 6.01, 14.8], [2.393, 5.678, 23.182], [5.893, 4.433, 21.595], [4.142, 1.578, 23.604], [4.144, 9.636, 23.553], [5.977, 3.805, 19.127], [7.642, 1.579, 23.602], [9.391, 9.678, 21.593], [5.123, 5.267, 12.134], [5.848, 0.439, 19.181], [9.394, 4.427, 21.592], [0.643, 1.576, 23.608], [9.474, 4.247, 15.169], [0.577, 0.204, 17.099], [0.668, 8.404, 19.901], [9.393, 5.68, 23.176], [4.291, 3.0, 19.981], [0.644, 8.264, 22.075], [2.395, 4.426, 21.597], [0.709, 9.468, 12.778], [8.271, 9.8, 14.769], [7.299, 1.915, 15.338], [9.474, 1.728, 17.218], [4.925, 2.372, 15.153], [4.594, 5.531, 19.082], [5.992, 1.653, 14.918], [2.736, 3.265, 15.309], [6.007, 8.566, 16.912], [8.695, 5.33, 18.82], [3.22, 5.459, 18.685], [6.001, 7.331, 17.574], [2.758, 5.309, 11.657], [0.667, 9.238, 14.162], [6.718, 5.382, 14.099], [1.973, 4.634, 12.499], [6.823, 4.577, 16.911], [9.056, 4.076, 18.295], [1.436, 5.148, 13.652]]}, "structure_after_r2SCAN": {"cell_angstrom": [10.5, 10.5, 29.0], "elements": "O O O O Si O O Si O Si O Si O O O O O Si Si O O Si Si Si O Si O O O Si O O O Si Si O O O Si O Si O O Si O Si O O Si O O O O O Si O O O O O O Si O Si Si O O O Si O O Si O O Hf O O O O O Hf O Hf Hf O O O Hf Hf O Hf Hf O O Hf Hf O O O O O O O O O Hf O O Hf Hf O O O O O O O Hf O O O Hf Hf Hf O Hf Hf O O O Hf O O O Hf O O O Hf O Hf O Hf O O Ba O O O O B Ba B B B O O B O B O O O", "tags": "1110101011001110101010100111111101010000011100000000000110011100111100011122121222121121222221111111221212212122121121211121112222122112211121221111111111111111111", "positions_angstrom": [[0.028, 4.346, 10.602], [7.608, 8.24, 9.821], [9.681, 2.455, 12.128], [5.884, 2.443, 5.664], [0.429, 2.899, 11.192], [0.564, 1.267, 5.579], [7.276, 1.508, 12.217], [8.22, 1.629, 8.464], [7.123, 8.093, 15.691], [4.253, 5.066, 10.706], [4.979, 0.571, 7.429], [3.121, 4.092, 7.846], [6.416, 9.459, 11.949], [0.452, 8.841, 10.144], [7.318, 6.864, 12.083], [8.508, 2.124, 5.424], [8.924, 8.921, 11.949], [9.2, 8.319, 6.041], [1.47, 7.985, 9.146], [8.0, 7.351, 5.435], [5.679, 1.068, 9.894], [5.835, 0.018, 8.682], [7.467, 8.321, 11.424], [1.862, 1.843, 8.941], [3.276, 1.653, 5.795], [4.365, 7.741, 9.24], [8.349, 2.199, 9.963], [3.404, 4.875, 9.218], [8.93, 6.078, 9.495], [10.343, 5.88, 10.255], [7.66, 4.155, 11.802], [1.017, 6.436, 9.314], [7.012, 6.582, 7.712], [6.754, 5.36, 12.487], [3.934, 6.487, 6.334], [2.924, 8.278, 9.772], [9.583, 1.3, 7.661], [5.411, 6.386, 5.639], [4.66, 1.943, 6.614], [0.157, 7.94, 5.392], [6.974, 6.236, 6.111], [1.209, 9.734, 15.097], [3.121, 1.598, 9.917], [8.171, 2.64, 11.508], [1.915, 0.639, 7.849], [9.534, 1.0, 6.057], [1.792, 3.168, 7.978], [2.84, 7.321, 5.474], [8.152, 7.243, 8.672], [7.395, 0.229, 8.276], [2.162, 9.77, 5.588], [4.149, 7.168, 7.775], [7.429, 4.682, 5.792], [3.195, 5.057, 6.559], [1.643, 8.293, 5.971], [4.654, 1.137, 12.132], [4.908, 6.581, 10.21], [9.048, 9.944, 5.79], [7.467, 2.858, 7.706], [8.449, 4.975, 19.382], [4.818, 3.451, 10.679], [6.083, 0.462, 12.541], [4.41, 3.12, 7.703], [1.981, 0.748, 6.204], [4.513, 1.9, 10.648], [0.625, 1.856, 9.981], [5.319, 9.057, 9.095], [1.799, 3.078, 12.033], [7.337, 3.072, 6.098], [9.196, 7.953, 7.644], [1.437, 8.235, 7.568], [10.454, 8.409, 11.623], [4.598, -0.092, 19.279], [8.982, -0.154, 19.387], [3.507, -0.257, 23.154], [1.754, 6.142, 23.578], [6.248, 0.32, 14.163], [3.51, 8.99, 21.57], [1.089, -0.156, 19.1], [7.008, 8.997, 21.566], [10.506, -0.256, 23.152], [7.007, 6.47, 21.767], [10.3, 8.784, 19.457], [7.007, -0.253, 23.15], [3.878, 3.646, 18.245], [8.565, 2.259, 19.999], [7.007, 1.22, 21.76], [10.383, 1.573, 19.187], [8.758, 7.584, 22.05], [8.758, 3.702, 23.523], [7.006, 4.997, 23.155], [1.758, 2.33, 22.052], [5.258, 3.701, 23.526], [1.758, 2.202, 19.872], [1.714, 6.695, 17.952], [3.714, 8.64, 19.439], [6.827, 9.33, 17.816], [10.829, 8.319, 17.569], [10.402, 6.772, 11.656], [2.875, 1.101, 17.344], [1.757, 3.7, 23.523], [10.508, 6.465, 21.757], [10.655, 5.751, 18.805], [8.76, 6.144, 23.577], [1.327, 7.438, 14.44], [8.758, 2.334, 22.049], [3.507, 6.463, 21.764], [7.324, 1.661, 17.9], [5.256, 7.582, 22.054], [7.64, 5.941, 15.782], [8.757, 8.952, 23.525], [1.756, 8.949, 23.52], [3.542, 6.003, 18.634], [3.507, 1.213, 21.762], [9.394, 6.486, 15.357], [5.368, 7.643, 19.932], [5.255, 6.142, 23.582], [7.037, 6.527, 19.541], [10.508, 1.216, 21.762], [8.653, 7.638, 19.927], [1.771, 5.458, 16.449], [3.566, 1.804, 19.066], [5.256, 2.333, 22.052], [9.074, 2.734, 16.398], [2.898, 8.586, 17.597], [11.154, 5.578, 14.873], [3.506, 4.993, 23.155], [7.006, 3.748, 21.568], [5.256, 0.893, 23.578], [5.258, 8.951, 23.527], [7.119, 3.349, 18.995], [8.756, 0.894, 23.575], [10.504, 8.993, 21.567], [5.22, 5.234, 12.165], [6.947, 0.27, 19.208], [10.508, 3.742, 21.566], [1.757, 0.891, 23.581], [10.134, 3.8, 15.244], [1.534, -0.416, 17.059], [1.772, 7.808, 19.894], [10.507, 4.996, 23.149], [5.585, 2.166, 19.815], [1.758, 7.579, 22.049], [3.509, 3.742, 21.571], [0.756, 9.107, 12.858], [8.783, 9.716, 14.548], [7.942, 1.604, 15.195], [10.364, 1.169, 17.158], [5.632, 2.323, 15.353], [5.675, 4.938, 19.12], [6.558, 1.497, 14.942], [3.361, 3.082, 15.476], [6.925, 8.241, 17.017], [9.752, 4.76, 18.86], [4.316, 4.881, 18.689], [6.927, 6.947, 17.61], [2.849, 5.203, 11.609], [1.176, 8.724, 14.139], [6.962, 5.3, 14.112], [2.244, 4.346, 12.428], [7.694, 4.193, 16.969], [9.992, 3.502, 18.295], [1.999, 4.645, 13.739]]}, "run_times": ["melt and quench of 2 cells with the learned potential PET-MAD, 64 runs (163 atoms): 2,264 to 5,945 s each on 4 vCPUs (AMD EPYC, Intel Xeon).", "r²SCAN relaxation, 128 runs (163 atoms): 100 to 1,123 s each on 16 vCPUs (AMD EPYC, Intel Xeon).", "HSE06 single point, 4 runs (163 atoms): 363 to 443 s each on 16 vCPUs (AMD EPYC)."]}